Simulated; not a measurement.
{"formula": "BaCa2", "space_group": "Immm", "property": "relaxed structure and formation energy", "method": {"name": "r²SCAN", "program": "dft", "known_error": "On alloys and other crystals with few anions or none in our tests, it missed measured formation enthalpies by 0.05 eV per atom and volumes by 1.5% on average. Its competing phases and elements may have used any of our builds. Put on one zero, their energies agreed within 0.13 meV per atom in nine of ten, but about one magnetic run in fifty ended in another state."}, "notes": ["A learned potential took the relaxation's first steps, and DFT finished it. No distortion of lower symmetry was looked for, except any that an order of spins or orbitals brings, so the crystal may be unstable against one.", "The hull is built from a list of measured and predicted phases of these elements, in the same method. Most of those were relaxed by a learned potential and then loosely by DFT, which in a few left the potential's cell as it was.", "The states at the Fermi level are averaged over about 0.1 eV.", "The formation energy is relative to bcc Ba and fcc Ca."], "caution": "Some of these results are doubtful; see the notes after them.", "values": {"formation_energy_eV_per_atom": 0.03, "energy_above_hull_meV_per_atom": 34, "cohesive_energy_eV_per_atom": 2.04, "band_gap_eV": 0.0, "states_at_fermi_level_per_eV_per_atom": 1.0, "unenhanced_sommerfeld_coefficient_mJ_per_K2_per_mol_of_atoms": 2.36, "density_g_per_cm3": 2.4, "volume_Å3_per_atom": 50.19, "magnetic_order": "antiferromagnetic", "kind_of_order_is_decided_in_this_method": true, "net_moment_μB_per_formula_unit": 0.0, "dimensions_of_bonding": 3, "is_polar": false, "nearest_neighbours_Å": {"Ba–Ca": 4.06}, "neighbours": {"Ba": "10 Ca (2 at 4.06 and 8 at 4.19 Å) and 2 Ba at 4.11 Å [cuboctahedron]", "Ca": "5 Ba (1 at 4.06 and 4 at 4.19 Å) and 7 Ca (4 at 4.09, 2 at 4.11 and 1 at 4.26 Å) [cuboctahedron]"}, "lowest_mixture_of_other_formulas": [{"formula": "Ca", "share_of_atoms": 0.667}, {"formula": "Ba", "share_of_atoms": 0.333}], "energy_above_that_mixture_meV_per_atom": 30}, "structure": {"cell": {"a": 4.11, "b": 5.92, "c": 12.378}, "sites": [["Ba", "2a", 0, 0, 0], ["Ca", "4i", 0, 0, 0.328]], "relaxed_in": "r²SCAN", "before_relaxation": {"source": "a calculated one from the Alexandria database", "space_group": "Immm", "cell": {"a": 4.178, "b": 5.609, "c": 12.469}, "sites": [["Ba", "2a", 0, 0, 0], ["Ca", "4i", 0, 0, 0.3266]]}}, "notes_on_the_results": {"notes": ["The crystal lies 34 meV per atom above another structure of this formula, one built by analogy with a form of BaMg₂, in space group P6_3/mmc. That structure has a formation energy of −0.004 eV per atom and 53.2 Å³ per atom, and is listed with 12 atoms in its primitive cell. On its own mesh of k-points, that structure's gap is zero in r²SCAN.", "Only some starts reach its moments, and DFT often gives such a metal moments that the real one lacks, so this one's may not be real."]}, "run_times": {"relaxation_and_ground_state": ["The learned potential PET-MAD, first guess at the structure, which DFT may not use (3 atoms): 17 s on 4 vCPUs (AMD EPYC).", "r²SCAN single point, 10 runs: from 5 s (3 atoms, 288 k-points, light settings) to 27 s (6 atoms, 144 k-points, spin-polarised, light settings) on 4 vCPUs (AMD EPYC), summing to 2.4 min.", "r²SCAN relaxation, 2 runs (3 atoms, 243 k-points, spin-polarised, 7 steps): 46 to 50 s each on 4 vCPUs (AMD EPYC).", "r²SCAN relaxation, 3 runs: from 20 s (3 atoms, 1,600 k-points, 6 steps) to 2.4 min (6 atoms, 800 k-points, spin-polarised, 7 steps) on 16 vCPUs (AMD EPYC), summing to 3.1 min.", "r²SCAN single point with band energies (6 atoms, 800 k-points, bands at 232 k-points, spin-polarised): 66 s on 16 vCPUs (AMD EPYC).", "Together these used 84 vCPU-minutes."]}}